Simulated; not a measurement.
{"formula": "YFe8Al4", "space_group": "I4/mmm", "property": "magnetic ground state among collinear orders", "method": {"name": "r²SCAN", "program": "dft", "known_error": "On metals of V to Ni other than oxides and halides in our tests, it told rightly whether a magnet has a net moment or is an antiferromagnet in 82 of 96, made strong magnets' net moments 14% too large on average, and gave moments to 13 of 22 that have no magnetic order. Its competing phases and elements may have used any of our builds. Put on one zero, their energies agreed within 0.13 meV per atom in nine of ten, but about one magnetic run in fifty ended in another state."}, "notes": ["The moments are spins alone, and a site's is that within a sphere whose radius is about 0.4 of its atom's shortest bond.", "A label such as Fe1 counts that element's sites, in the structure's order.", "Moments that are too large can reverse the polarisation's sign, as they do in iron.", "r²SCAN puts the magnetic metals Cr, Fe and Co too low in energy beside many of their compounds, so one that has been made can seem unstable, most of all where that element is among its competing phases.", "In our tests r²SCAN made most magnetic metals' net moments too large, a few by over half. A weak moment can be several times too large, and even a large one may not be real."], "caution": "Some of these results are doubtful; see the notes after them.", "structure": {"cell": {"a": 8.56, "c": 4.972}, "sites": [["Y", "2a", 0, 0, 0], ["Fe", "8f", 0.25, 0.25, 0.25], ["Fe", "8j", 0.2773, 0.5, 0], ["Al", "8i", 0.3471, 0, 0]], "relaxed_in": "r²SCAN", "starting_structure": "a calculated one from the Materials Project"}, "values": {"magnetic_order": "ferromagnetic", "kind_of_order_is_decided_in_this_method": true, "net_moment_μB_per_formula_unit": 18.94, "magnetisation_T": 1.21, "site_moments_μB": {"Y": -0.26, "Fe1": 2.42, "Fe2": 2.84, "Al": -0.13}, "spin_polarisation_at_fermi_level_percent": -27, "list_of_orders": [{"order": "parallel spins", "energy_meV_per_magnetic_atom": 0}, {"order": "spins opposed in none of the Fe1–Fe1 pairs at 2.48 Å, 1/4 of the Fe1–Fe2 pairs at 2.49 Å and half of the Fe2–Fe2 pairs at 2.70 Å", "energy_meV_per_magnetic_atom": 98}, {"order": "spins opposed in half of the Fe1–Fe1 pairs at 2.48 Å, 1/4 of the Fe1–Fe2 pairs at 2.49 Å and 1/4 of the Fe2–Fe2 pairs at 2.70 Å", "energy_meV_per_magnetic_atom": 118}, {"order": "spins opposed in all of the Fe1–Fe1 pairs at 2.48 Å, half of the Fe1–Fe2 pairs at 2.49 Å and none of the Fe2–Fe2 pairs at 2.70 Å", "energy_meV_per_magnetic_atom": 234}]}, "ground_state": {"method": "r²SCAN", "program": "dft", "energy_above_hull_meV_per_atom": 80}, "notes_on_the_results": {"notes": ["By their coarse meshes of k-points, the list's energies can be several meV off.", "The polarisation is averaged over about 0.1 eV, and is negative since it favours the minority spin.", "The opposed moments on Y are too small to count in the order's name, and over 0.5 μB they would make it ferrimagnetic.", "This is the lowest state found from 14 collinear starts. The list's distances and energies, per Fe, are from rougher runs with fewer k-points, on the structure relaxed from parallel spins. With the two compared states relaxed and with the full k-points, the best other state lies 85 meV per Fe higher. The list leaves out further states, from +152 up."]}}